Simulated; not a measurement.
{"formula": "Y2Zn5In", "space_group": "Cmcm", "property": "Bader charges", "method": {"name": "r²SCAN, with Bader's analysis of the density", "program": "our DFT code", "known_error": "In our tests on over 100 crystals, our DFT code's and VASP's mean charges of an element differed by 0.01 e in the median, and by about 0.3 e at most, in perchlorates, where our DFT code's match a calculation with all the electrons."}, "notes": ["Sites are numbered by element in the order of the structure's list, and are given only where an element's atoms differ by 0.05 e or more.", "A Bader charge is not an oxidation state: in a salt it's usually smaller, and in an alloy it also counts how the atoms share the space.", "Our own script averages the atoms' charges, and gives any maximum of the density on a bond between two like atoms of a non-metal or metalloid to those atoms.", "Electrons between the atoms, as in an electride, count as an atom's unless the density has a maximum there."], "values": {"mean_charges_e": {"Y": 1.64, "Zn": -0.44, "In": -1.07}, "charges_of_unlike_sites_e": {"Zn1": -0.24, "Zn2": -0.47, "Zn3": -0.51}, "mean_basin_volumes_Å3": {"Y": 16.9, "Zn": 18.4, "In": 30.4}}, "structure": {"cell": {"a": 4.313, "b": 16.079, "c": 9}, "sites": [["Y", "4a", 0, 0, 0], ["Y", "4c", 0, 0.202, 0.25], ["Zn", "4c", 0, 0.3911, 0.25], ["Zn", "8f", 0, 0.1876, 0.6092], ["Zn", "8f", 0, 0.3463, 0.5162], ["In", "4c", 0, 0.5532, 0.25]], "relaxed_in": "r²SCAN", "starting_structure": "a calculated one from the Alexandria database"}, "ground_state": {"method": "r²SCAN", "program": "our DFT code", "energy_above_hull_meV_per_atom": 23, "magnetic_order": "none"}, "run_times": {"this_property": ["Our DFT code, r²SCAN single point with Bader charges (16 atoms, 270 k-points): 26 s on 16 vCPUs (AMD EPYC)."]}}